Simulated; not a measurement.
{"formula": "Mo3Sb7", "space_group": "Im-3m", "property": "relaxed structure and ground state", "method": {"name": "revPBE", "program": "dft", "in_general": "The crystal is relaxed with density functional theory in a plane-wave PAW code, using revPBE, a GGA functional, with spin. DFT starts from a learned potential's guess (PET-MAD or PET-OMat) where that lies near the starting structure, and from the starting structure too where the guess goes far. A few collinear magnetic orders are tried wherever a moment survives, and the relaxation keeps the starting symmetry unless such an order lowers it. All this is at 0 K, for perfectly ordered crystals, without zero-point energy, spin–orbit coupling, a Hubbard U or long-range dispersion forces."}, "values": {"volume_Å3_per_atom": 22.85, "density_g_per_cm3": 8.29, "formation_energy_eV_per_atom": 0.021, "band_gap_eV": 0.0, "magnetic_order": "none"}, "structure": {"cell": {"a": 9.704}, "sites": [["Mo", "12e", 0.3423, 0, 0], ["Sb", "12d", 0.25, 0, 0.5], ["Sb", "16f", 0.1609, 0.1609, 0.1609]], "relaxed_in": "revPBE", "starting_structure": "a calculated one from the Alexandria database", "before_relaxation": {"space_group": "Im-3m", "cell": {"a": 9.648}, "sites": [["Mo", "12e", 0.3409, 0, 0], ["Sb", "12d", 0.25, 0, 0.5], ["Sb", "16f", 0.1603, 0.1603, 0.1603]]}}, "notes_on_the_results": {"notes": ["Relaxed Mo₃Sb₇: space group Im-3m, 20 atoms in the primitive cell, 22.85 Å³ per atom, 8.29 g/cm³", "Neighbours: Mo has 8 Sb (4 at 2.82 and 4 at 2.87 Å) and 1 Mo at 3.06 Å. Sb1 has 4 Mo at 2.87 Å and 4 Sb at 3.43 Å. Sb2 has 3 Mo at 2.82 Å and 4 Sb (1 at 3.00 and 3 at 3.12 Å).", "Formation energy: 0.021 eV per atom, from bcc Mo (space group Im-3m) and rhombohedral Sb (space group R-3m).", "Magnetism: no moments. No lower state came from starting with parallel or opposed spins.", "Band gap (revPBE): none, so it is a metal. The density of states at the Fermi level, averaged over about 0.1 eV, is 0.98 per eV per atom."]}, "run_times": {"this_calculation": ["The learned potential PET-MAD, first guess at the structure, which DFT may not use (20 atoms): 14 s on 4 vCPUs (AMD EPYC).", "revPBE single point, 8 runs (20 atoms): from 6 s (5×5×5 k-mesh, light settings) to 19 s (5×5×5 k-mesh, spin-polarised, light settings) on 4 vCPUs (AMD EPYC), summing to 97 s.", "revPBE single point, 4 runs (spin-polarised, light settings): from 25 s (40 atoms, 54 k-points) to 59 s (20 atoms, 5×5×5 k-mesh) on 16 vCPUs (Intel Xeon), summing to 3.0 min.", "revPBE relaxation (20 atoms, 5×5×5 k-mesh, 5 steps): 6 s on 16 vCPUs (AMD EPYC).", "revPBE single point with band energies (20 atoms, 5×5×5 k-mesh, bands at 29 k-points): 34 s on 4 vCPUs (AMD EPYC).", "Together these used 59 vCPU-minutes."]}}